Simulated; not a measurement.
{"formula": "Sr2Ir3PtSn4", "space_group": "P-4m2", "property": "relaxed structure and formation energy", "method": {"name": "r²SCAN", "program": "our DFT code", "known_error": "On alloys and other crystals with few anions or none in our tests, it missed measured formation enthalpies by 0.05 eV per atom and volumes by 1.5% on average. Its competing phases and elements may have used any of our builds. Put on one zero, their energies agreed within 0.13 meV per atom in nine of ten, but about one magnetic run in fifty ended in another state."}, "notes": ["A learned potential took the relaxation's first steps, and DFT finished it. No distortion of lower symmetry was looked for, except any that an order of spins or orbitals brings, so the crystal may be unstable against one.", "The values with spin–orbit coupling rest on a further run, with no atom moved and the spins started along c. All the others leave it out. In our tests on six compounds, our DFT code and VASP differed by 0.01 eV per atom on average in the coupling's effect on the formation energy.", "The hull is built from a list of measured and predicted phases of these elements, in the same method. Most of those were relaxed by a learned potential and then loosely by DFT, which in a few left the potential's cell as it was.", "In our tests the cohesive energies of 22 transition metals missed by 0.4 eV per atom on average, and a compound carries its elements' errors in proportion.", "The states at the Fermi level are averaged over about 0.1 eV.", "A label such as Ir1 counts that element's sites, in the structure's order.", "The formation energy is relative to fcc Sr (ferromagnetic in r²SCAN, unlike the real metal; the moments lower that metal by about 8 meV per Sr atom), fcc Ir, fcc Pt and grey Sn.", "Our list of phases has no other structure of this formula, so none was compared.", "r²SCAN puts grey tin, the reference for Sn, about 0.1 eV per atom too far below white tin, the metal (against the real difference in Mehl et al., arXiv:2010.07168). So a metal's formation energy can be about 0.1 eV too high for each Sn atom, as our fit to measured intermetallics also finds, with a wide scatter. That changes its energy above the hull only where elemental Sn is a competing phase."], "caution": "Some of these results are doubtful; see the notes after them.", "structure": {"cell": {"a": 4.547, "c": 10.878}, "sites": [["Sr", "2g", 0, 0.5, 0.2465], ["Ir", "1a", 0, 0, 0], ["Ir", "2g", 0, 0.5, 0.6293], ["Pt", "1b", 0.5, 0.5, 0], ["Sn", "1c", 0.5, 0.5, 0.5], ["Sn", "1d", 0, 0, 0.5], ["Sn", "2g", 0, 0.5, 0.8709]], "relaxed_in": "r²SCAN", "before_relaxation": {"source": "a calculated one from the Alexandria database", "space_group": "P-4m2", "cell": {"a": 4.634, "c": 10.747}, "sites": [["Sr", "2g", 0, 0.5, 0.245], ["Ir", "1a", 0, 0, 0], ["Ir", "2g", 0, 0.5, 0.6274], ["Pt", "1b", 0.5, 0.5, 0], ["Sn", "1c", 0.5, 0.5, 0.5], ["Sn", "1d", 0, 0, 0.5], ["Sn", "2g", 0, 0.5, 0.8728]]}}, "values": {"formation_energy_eV_per_atom": -0.578, "energy_above_hull_meV_per_atom": 30, "cohesive_energy_eV_per_atom": 4.95, "band_gap_eV": 0.0, "states_at_fermi_level_per_eV_per_atom": 0.67, "unenhanced_sommerfeld_coefficient_mJ_per_K2_per_mol_of_atoms": 1.57, "density_g_per_cm3": 10.5, "volume_Å3_per_atom": 22.49, "magnetic_order": "antiferromagnetic", "kind_of_order_is_decided_in_this_method": false, "net_moment_μB_per_formula_unit": 0.0, "formation_energy_with_spin_orbit_eV_per_atom": -0.557, "band_gap_with_spin_orbit_eV": 0.0, "states_at_fermi_level_with_spin_orbit_per_eV_per_atom": 0.68, "dimensions_of_bonding": 3, "is_polar": false, "nearest_neighbours_Å": {"Ir–Sn": 2.63, "Pt–Sn": 2.67, "Sr–Sn": 3.46}, "neighbours": {"Sr": "8 Sn (4 at 3.46 and 4 at 3.57 Å), 6 Ir (4 at 3.49 and 2 at 3.52 Å) and 2 Pt at 3.52 Å [1 more Sn at 4.09 Å]", "Ir1": "4 Sn at 2.67 Å, 4 Pt at 3.22 Å and 4 Sr at 3.52 Å", "Ir2": "5 Sn (1 at 2.63 and 4 at 2.67 Å) and 4 Sr at 3.49 Å", "Pt": "4 Sn at 2.67 Å, 4 Ir at 3.22 Å and 4 Sr at 3.52 Å", "Sn1 and Sn2": "4 Ir at 2.67 Å, 4 Sn at 3.22 Å and 4 Sr at 3.57 Å [distorted cuboctahedron]", "Sn3": "3 Ir (1 at 2.63 and 2 at 2.67 Å), 2 Pt at 2.67 Å and 4 Sr at 3.46 Å [1 more Sr at 4.09 Å]"}, "lowest_mixture_of_other_formulas": [{"formula": "SrIr2Sn2", "space_group": "P4/nmm", "share_of_atoms": 0.75, "formation_energy_eV_per_atom": -0.524, "structure_is_from": "OQMD"}, {"formula": "SrPt2Sn2", "space_group": "P2_1/m", "share_of_atoms": 0.25, "formation_energy_eV_per_atom": -0.862, "structure_is_from": "OQMD"}], "energy_above_that_mixture_meV_per_atom": 30}, "notes_on_the_results": {"notes": ["In a separate calculation of its elastic constants at 0 K, a strain lowered the structure's energy, so it came out mechanically unstable. These values are for it undistorted.", "The magnetic order is undecided, since the lowest states are too close to rank with confidence. DFT often gives a metal weak moments that the real one lacks, so this one's may not be real.", "Spin–orbit coupling takes its largest spin moment from 0.25 to 0.15 μB."]}, "run_times": {"relaxation_and_ground_state": ["The learned potential PET-MAD, first guess at the structure, which DFT may not use (10 atoms): 9 s on 4 vCPUs (AMD EPYC).", "Our DFT code, r²SCAN single point, 6 runs: from 15 s (10 atoms, 144 k-points, light settings) to 75 s (20 atoms, 72 k-points, spin-polarised, light settings) on 4 vCPUs (AMD EPYC), summing to 4.2 min.", "Our DFT code, r²SCAN single point, 5 runs (spin-polarised): from 20 s (10 atoms, 384 k-points) to 44 s (20 atoms, 72 k-points, light settings) on 16 vCPUs (AMD EPYC), summing to 2.7 min.", "Our DFT code, r²SCAN relaxation (10 atoms, 192 k-points, spin-polarised, 5 steps): 16 s on 16 vCPUs (AMD EPYC).", "Our DFT code, r²SCAN single point with band energies (20 atoms, 192 k-points, bands at 78 k-points, spin-polarised): 89 s on 16 vCPUs (AMD EPYC).", "Our DFT code, r²SCAN single point with density of states (20 atoms, 75 k-points, 600-point k-mesh for the density of states, spin-polarised): 61 s on 16 vCPUs (AMD EPYC).", "Our DFT code, r²SCAN+SOC single point with density of states (20 atoms, 75 k-points, 600-point k-mesh for the density of states): 2.2 min on 16 vCPUs (AMD EPYC).", "Together these used 2.3 vCPU-hours."]}}